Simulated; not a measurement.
{"formula": "Ga", "space_group": "P-1", "property": "plasma frequency and Fermi velocity", "method": {"name": "r²SCAN", "program": "The DFT code and BoltzTraP2 26.3.1", "known_error": "In our tests on 28 metals, its plasma frequencies missed the measured ones by 13% in the median and were mostly too high, most of all in the magnets Fe and FeSn, at 1.7 and 2.6 times the measured."}, "notes": ["BoltzTraP2 interpolated the bands from 2082 irreducible k-points. The sums over the Fermi surface are at 300 K, without spin–orbit coupling. The plasma frequency is Drude's, unscreened. All electrons are taken to have one mean free path λ, which isn't calculated. Correlations that make electrons heavier are left out."], "caution": "The crystal's structure or ground state is in some doubt; see the notes after the results.", "structure": {"cell": {"a": 2.766, "b": 4.177, "c": 5.495, "alpha": 104.5, "beta": 102.66, "gamma": 109.94}, "sites": [["Ga", "1a", 0, 0, 0], ["Ga", "2i", 0.4733, 0.3037, 0.6616]], "relaxed_in": "r²SCAN", "starting_structure": "a calculated one from the Alexandria database"}, "values": {"plasma_frequency_eV": 10.7, "rms_fermi_velocity_1e5_m_per_s": 15.4, "resistivity_times_mean_free_path_1e-16_ohm_m2": 6.94, "lowest_plasma_frequency_eV": 10.02, "highest_plasma_frequency_eV": 11.89, "resistivity_times_mean_free_path_along_best_axis_1e-16_ohm_m2": 5.88, "resistivity_times_mean_free_path_along_worst_axis_1e-16_ohm_m2": 7.76}, "ground_state": {"method": "r²SCAN", "program": "dft", "energy_above_hull_meV_per_atom": 88, "magnetic_order": "none"}, "notes_on_the_results": {"notes": ["The plasma frequency is 11.89 eV at 5° from the normal to the ab plane, 10.10 at 16° from the normal to the ac plane and 10.02 along a, with a root mean square of 10.70. On their own k-mesh, these sums have 0.33 states per eV and atom at the Fermi level.", "The resistivity times λ is 5.88 × 10⁻¹⁶ Ω m² at 6° from the normal to the ab plane, 7.48 at 7° from a and 7.76 at 16° from the normal to the ac plane, with a harmonic mean of 6.94.", "The remaining notes are on the crystal's structure and ground state.", "The crystal's relaxation moved far from the starting structure.", "Another structure of this formula, a measured one (COD 9008085) in space group Cmce, lies 87 meV per atom below the crystal."]}, "run_times": {"this_property": ["r²SCAN single point with band energies, 2 runs (3 atoms, 960 k-points): 8 s (bands at 320 k-points) and 35 s (bands at 749 k-points) on 4 vCPUs.", "r²SCAN single point with band energies (3 atoms, 960 k-points, bands at 2,082 k-points): 11 s on 16 vCPUs (Intel Xeon).", "BoltzTraP2, band interpolation and Boltzmann transport, 2 runs (3 atoms): 7 s (4 bands, 749 irreducible k-points) and 19 s (5 bands, 2,082 irreducible k-points) on 4 vCPUs (AMD EPYC).", "Together these used 7.5 vCPU-minutes."]}}